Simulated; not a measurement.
{"material": "amorphous SiO₂/largely crystalline HfO₂ with an oxide layer of 75% P and 25% Dy", "family": "dipole layers between amorphous silica and largely crystalline hafnia", "design": {"dopant": "Dy", "codopant": "P", "share": 75}, "added_cations_1e14_per_cm2": {"Dy": 1.81, "P": 5.44}, "method": "Learned potentials made this structure. NEP89 quenched the two films, and PET-MAD relaxed them, and then, with every mass set to 25 u, melted the middle of the stack at 5000 K, held it at 3200 K for 4.5 ps, cooled it to 1400 K in 9 ps and then to 100 K, and relaxed it. r²SCAN in our DFT code at 500 eV (PAW, Γ point, dipole correction) then relaxed it for up to 12 steps, towards 0.12 eV/Å. Atoms tagged 0 stayed where the potentials put them, and those tagged 2 moved as one body. The undoped stacks' and crystalline oxides' values were calculated beforehand in our DFT code, with the same PAW files. A threshold shift is the vacuum step of a blank, which is the same stack with a layer of HfO₂, less this stack's. The learned potential is poor for open 4f shells, so it melted Y in place of Dy, and only the DFT relaxation tells the two apart. There Dy is trivalent, with its 4f electrons held in the core, so their levels are left out of the gap. In trials with P alone, no chain of bonds joined the silica to the hafnia in 3 of 16 cells. The shift of such a cell is that of two separate faces with the oxide between them, and not of a bonded gate stack.", "check_against_measurements": "This method missed its check: for six elements, differences between mean shifts were 0.32 V off, where 0.25 was allowed and predicting no change gives 0.44. That supports a large change's direction, and not its size. The other quantities are unchecked. Measured with Dy alone, in other stacks: about −0.25 V from a 1 nm cap, of which an unknown share reached the interface (Van Elshocht et al., Journal of Vacuum Science and Technology B 27, 209, 2009). No measured shift was compared for P.", "limits": "There is no silicon channel, gate metal or fixed charge, and the layer was put at the interface by hand. The potentials have no explicit long-range electrostatics. PET-MAD's energies favour large dipoles more than r²SCAN's do, so it probably exaggerates differences between layers. The slab's free faces can set its gap. The melt's height is fixed by an assumed volume for each oxide, which the added thickness mostly repeats.", "note": "This is one small glass. Its step scatters from glass to glass by 0.6 to 1.2 V, depending on the layer, so only the mean of many is a prediction. A state's shares are as our DFT code divides it among the atoms, and another division would give other shares.", "caution": "Some of these results are doubtful; see the notes after them.", "zero_of_the_shifts": "The blank only adds HfO₂ to HfO₂, which should shift nothing, yet its vacuum step lies 0.26 ± 0.05 V from that of the stack with no layer, for an unknown cause. So the zero of these shifts is unsure by about that much, and those from the blank were mostly more negative than the measured ones.", "threshold_shift_of_all_cells_V": {"mean": -0.463, "standard_error": 0.103, "cells": 126, "mean_from_the_stack_with_no_layer": -0.189}, "r2SCAN": {"vacuum_step_hafnia_less_silica_eV": -0.137, "slab_gap_eV": 3.661, "highest_filled_state_shares": {"O": 0.94, "Si": 0.0, "Hf": 0.04, "P": 0.01, "Dy": 0.0}, "lowest_empty_state_shares": {"O": 0.6, "Si": 0.32, "Hf": 0.07, "P": 0.0, "Dy": 0.0}, "threshold_shift_V": -1.407, "largest_force_left_eV_per_angstrom": 0.083, "dopants": {"Dy": {"effective_coordination_number": 5.56, "oxygen_bond_angstrom": 2.28, "share_of_its_oxygens_on_Si": 0.23, "share_of_its_oxygens_on_Hf": 0.54}, "P": {"effective_coordination_number": 3.83, "oxygen_bond_angstrom": 1.538, "share_of_its_oxygens_on_Si": 0.27, "share_of_its_oxygens_on_Hf": 0.32}}, "Si_O_Si_bridges": 42, "oxygens_on_one_Si": 11, "O_O_bonds": 0}, "structure_from_the_learned_potentials": {"cell_angstrom": [10.5, 10.5, 30.0], "elements": "O Si Si Si O O O Si O O O O O O O Si O O Si Si O O Si O O Si O O Si O Si O Si O Si O O O Si O O O O O Si Si O O O Si O O O O Si O O Si O O O O O Si O Si O Si Si Si O O O O O Hf O Hf O O Hf Hf Hf Hf Hf O O O Hf O O O O Hf O Hf O O O O O O O O O O O O O Hf O Hf Hf O Hf Hf O O O O Hf Hf O O O Hf O O Hf O Hf Hf Hf O O O Hf O O O O Hf O O O P O O O O O O P O O O O P O P Dy O P Dy P O O O O O", "tags": "11101010011010101100010010001110100001111110111101101010100001010011101011112111111121212122222122121222122212212221111121112221112222112212212111111111111111111111111111", "positions_angstrom": [[2.593, 9.79, 11.619], [6.396, 9.297, 10.431], [3.72, 7.604, 8.506], [6.634, 8.382, 7.415], [5.594, 2.998, 10.552], [3.826, 2.789, 8.73], [7.795, 9.686, 11.167], [9.465, 2.589, 8.183], [0.504, 2.255, 7.719], [10.369, 10.104, 11.764], [2.241, 7.169, 8.039], [0.215, 10.23, 7.677], [4.178, 9.042, 8.577], [9.564, 5.928, 5.996], [5.278, 10.397, 10.863], [0.152, 10.073, 6.041], [1.582, 5.043, 12.674], [7.956, 4.014, 10.916], [8.408, 1.641, 5.746], [4.251, 2.934, 7.191], [5.741, 6.997, 7.417], [3.48, 6.536, 11.81], [5.97, 5.375, 7.338], [7.142, 5.053, 6.274], [5.759, 7.961, 11.102], [5.689, 0.572, 6.008], [8.088, 7.968, 6.872], [10.138, 7.206, 8.306], [8.826, 10.478, 12.13], [3.285, 8.17, 14.68], [6.488, 4.314, 10.335], [8.391, 1.663, 7.381], [3.996, 2.837, 10.346], [6.766, 9.087, 8.858], [2.854, 0.858, 6.054], [1.548, 0.157, 5.382], [4.211, 0.313, 5.338], [1.259, 0.738, 9.89], [1.013, 7.214, 9.143], [0.226, 7.26, 14.538], [5.872, 5.442, 11.301], [9.604, 8.338, 16.567], [3.112, 4.115, 10.796], [4.683, 4.481, 6.891], [1.177, 9.924, 10.843], [4.876, 6.647, 10.98], [0.207, 0.008, 18.03], [9.374, 2.229, 9.721], [3.076, 2.492, 6.129], [9.012, 2.833, 11.152], [1.307, 6.003, 10.202], [6.43, 4.784, 8.774], [1.04, 8.568, 9.996], [9.149, 4.119, 7.787], [0.528, 8.059, 15.976], [2.651, 0.53, 7.664], [4.281, 6.436, 9.456], [9.586, 7.378, 6.773], [9.504, 0.503, 5.348], [8.792, 3.213, 5.348], [6.974, 1.133, 5.158], [3.57, 1.653, 11.384], [6.045, 9.573, 6.503], [3.973, 0.127, 11.79], [5.433, 1.809, 7.045], [8.686, 4.574, 6.293], [7.687, 9.788, 16.03], [8.385, 0.421, 15.081], [2.373, 5.442, 11.304], [1.196, 0.878, 8.298], [0.671, 3.16, 14.156], [10.424, 8.464, 5.876], [8.469, 2.709, 21.302], [1.461, 2.719, 21.193], [1.337, 5.241, 20.449], [8.711, 9.663, 17.883], [10.152, 1.373, 23.027], [3.196, 4.225, 20.747], [5.148, 4.538, 16.992], [4.742, 5.363, 21.189], [4.847, 1.701, 19.332], [10.05, 4.087, 20.693], [10.19, 9.004, 20.758], [6.756, 9.044, 20.493], [6.652, 5.152, 24.416], [8.405, 5.155, 20.616], [4.903, 9.104, 24.78], [4.855, 2.823, 21.168], [4.903, 7.736, 23.31], [7.113, 8.649, 18.523], [3.147, 3.902, 22.83], [6.651, 6.62, 23.021], [10.155, 3.901, 22.833], [10.151, 5.15, 24.418], [3.149, 1.372, 23.024], [8.125, 1.668, 19.644], [4.898, 3.855, 24.78], [1.404, 9.101, 24.782], [8.811, 10.252, 19.956], [10.15, 6.62, 23.025], [2.785, 8.288, 18.809], [1.403, 3.854, 24.792], [1.4, 1.043, 24.842], [8.401, 1.047, 24.841], [5.95, 5.742, 19.028], [8.398, 6.299, 24.839], [6.658, 3.899, 22.832], [4.902, 1.045, 24.834], [4.898, 8.419, 20.991], [4.902, 2.486, 23.309], [6.659, 9.149, 22.827], [1.494, 1.568, 19.47], [1.401, 7.735, 23.307], [1.4, 6.297, 24.84], [8.402, 7.738, 23.308], [1.335, 6.722, 19.044], [1.482, 7.835, 21.086], [1.382, 9.542, 16.004], [1.175, 10.42, 20.662], [3.387, 0.329, 19.603], [10.151, 10.398, 24.413], [3.032, 9.196, 20.654], [10.31, 7.98, 19.075], [8.212, 6.712, 14.58], [3.153, 6.621, 23.025], [6.654, 10.401, 24.412], [10.154, 9.15, 22.826], [6.622, 3.03, 19.241], [6.484, 4.498, 20.715], [8.382, 8.052, 21.236], [1.401, 2.488, 23.316], [8.403, 2.49, 23.314], [3.15, 10.397, 24.412], [8.406, 3.855, 24.791], [4.608, 9.69, 15.924], [5.787, 8.282, 14.235], [3.15, 5.15, 24.416], [6.655, 1.372, 23.022], [3.423, 5.569, 18.682], [4.903, 6.297, 24.842], [8.405, 9.104, 24.783], [3.349, 8.365, 16.844], [3.151, 9.149, 22.825], [5.179, 1.519, 17.486], [8.629, 10.126, 13.682], [9.59, 6.173, 14.628], [8.1, 6.235, 17.334], [4.827, 7.021, 17.147], [10.008, 0.646, 15.686], [4.351, 10.213, 13.38], [10.316, 5.325, 18.356], [10.133, 2.484, 19.382], [4.524, 9.075, 14.466], [8.557, 1.588, 12.035], [8.61, 3.786, 17.341], [1.739, 1.455, 16.898], [3.075, 2.864, 19.202], [9.154, 5.173, 17.346], [8.11, 1.08, 17.761], [4.836, 5.619, 18.002], [6.699, 2.729, 16.755], [1.6, 7.174, 16.824], [0.417, 4.104, 13.09], [6.945, 7.73, 16.143], [0.712, 0.419, 16.626], [9.952, 5.346, 15.897], [7.611, 1.785, 15.008], [10.368, 3.536, 11.746], [6.371, 0.492, 20.174], [9.77, 5.211, 13.417]]}, "structure_after_r2SCAN": {"cell_angstrom": [10.5, 10.5, 30.0], "elements": "O Si Si Si O O O Si O O O O O O O Si O O Si Si O O Si O O Si O O Si O Si O Si O Si O O O Si O O O O O Si Si O O O Si O O O O Si O O Si O O O O O Si O Si O Si Si Si O O O O O Hf O Hf O O Hf Hf Hf Hf Hf O O O Hf O O O O Hf O Hf O O O O O O O O O O O O O Hf O Hf Hf O Hf Hf O O O O Hf Hf O O O Hf O O Hf O Hf Hf Hf O O O Hf O O O O Hf O O O P O O O O O O P O O O O P O P Dy O P Dy P O O O O O", "tags": "11101010011010101100010010001110100001111110111101101010100001010011101011112111111121212122222122121222122212212221111121112221112222112212212111111111111111111111111111", "positions_angstrom": [[2.564, 9.844, 11.556], [6.365, 9.397, 10.41], [3.697, 7.7, 8.518], [6.634, 8.382, 7.415], [5.547, 3.094, 10.596], [3.826, 2.789, 8.73], [7.756, 9.857, 11.11], [9.465, 2.589, 8.183], [0.504, 2.255, 7.719], [10.317, 10.2, 11.809], [2.214, 7.27, 8.085], [0.215, 10.23, 7.677], [4.205, 9.12, 8.455], [9.564, 5.928, 5.996], [5.202, 10.482, 10.774], [0.152, 10.073, 6.041], [1.57, 5.142, 12.716], [7.936, 4.114, 10.893], [8.408, 1.641, 5.746], [4.251, 2.934, 7.191], [5.741, 6.997, 7.417], [3.479, 6.616, 11.842], [5.97, 5.375, 7.338], [7.142, 5.053, 6.274], [5.743, 8.077, 11.124], [5.689, 0.572, 6.008], [8.088, 7.968, 6.872], [10.138, 7.206, 8.306], [8.768, 10.62, 12.12], [2.987, 8.526, 14.548], [6.459, 4.39, 10.353], [8.391, 1.663, 7.381], [3.959, 2.932, 10.339], [6.766, 9.087, 8.858], [2.854, 0.858, 6.054], [1.548, 0.157, 5.382], [4.211, 0.313, 5.338], [1.206, 0.777, 9.887], [0.982, 7.278, 9.181], [-0.021, 7.68, 14.377], [5.873, 5.55, 11.292], [9.302, 8.697, 16.412], [3.086, 4.226, 10.762], [4.683, 4.481, 6.891], [1.107, 9.984, 10.866], [4.87, 6.757, 11.014], [-0.089, 0.387, 17.911], [9.385, 2.31, 9.734], [3.076, 2.492, 6.129], [9.017, 2.966, 11.141], [1.291, 6.091, 10.25], [6.43, 4.784, 8.774], [0.926, 8.631, 10.025], [9.149, 4.119, 7.787], [0.238, 8.467, 15.831], [2.651, 0.53, 7.664], [4.274, 6.565, 9.486], [9.586, 7.378, 6.773], [9.504, 0.503, 5.348], [8.792, 3.213, 5.348], [6.974, 1.133, 5.158], [3.482, 1.752, 11.335], [6.045, 9.573, 6.503], [3.91, 0.239, 11.721], [5.433, 1.809, 7.045], [8.686, 4.574, 6.293], [7.358, 10.111, 15.913], [8.084, 0.721, 14.967], [2.361, 5.532, 11.345], [1.196, 0.878, 8.298], [0.347, 3.48, 14.229], [10.424, 8.464, 5.876], [8.102, 3.147, 21.126], [1.128, 3.148, 21.034], [1.008, 5.663, 20.303], [8.4, 10.03, 17.748], [9.815, 1.838, 22.868], [2.884, 4.651, 20.579], [4.813, 4.865, 16.801], [4.434, 5.777, 21.008], [4.521, 2.104, 19.143], [9.717, 4.502, 20.531], [9.858, 9.416, 20.609], [6.423, 9.466, 20.346], [6.315, 5.617, 24.257], [8.084, 5.569, 20.422], [4.566, 9.569, 24.621], [4.548, 3.254, 20.986], [4.566, 8.201, 23.151], [6.804, 9.018, 18.382], [2.811, 4.366, 22.671], [6.315, 7.084, 22.862], [9.818, 4.366, 22.674], [9.814, 5.615, 24.26], [2.813, 1.837, 22.866], [7.801, 2.072, 19.469], [4.562, 4.319, 24.622], [1.068, 9.565, 24.623], [8.488, 10.66, 19.793], [9.814, 7.085, 22.867], [2.485, 8.662, 18.674], [1.067, 4.318, 24.634], [1.064, 1.508, 24.684], [8.065, 1.512, 24.682], [5.642, 6.062, 18.826], [8.061, 6.763, 24.68], [6.322, 4.364, 22.674], [4.566, 1.51, 24.676], [4.566, 8.856, 20.842], [4.565, 2.951, 23.15], [6.322, 9.614, 22.668], [1.168, 1.982, 19.336], [1.064, 8.2, 23.148], [1.064, 6.762, 24.681], [8.066, 8.202, 23.149], [0.991, 7.126, 18.905], [1.143, 8.262, 20.929], [1.081, 9.944, 15.875], [0.847, 10.836, 20.517], [3.061, 0.728, 19.437], [9.815, 10.862, 24.254], [2.696, 9.622, 20.511], [9.972, 8.381, 18.915], [7.985, 7.021, 14.367], [2.817, 7.086, 22.866], [6.317, 10.865, 24.253], [9.817, 9.614, 22.667], [6.303, 3.41, 19.024], [6.166, 4.875, 20.541], [8.052, 8.489, 21.082], [1.064, 2.953, 23.157], [8.067, 2.955, 23.155], [2.814, 10.862, 24.253], [8.07, 4.32, 24.632], [4.443, 9.905, 15.822], [5.501, 8.418, 14.117], [2.814, 5.614, 24.258], [6.318, 1.836, 22.863], [3.109, 5.922, 18.504], [4.567, 6.762, 24.684], [8.068, 9.568, 24.624], [3.067, 8.701, 16.748], [2.814, 9.614, 22.666], [4.863, 1.857, 17.303], [8.44, 10.311, 13.65], [9.384, 6.549, 14.447], [7.822, 6.54, 17.135], [4.523, 7.345, 16.975], [9.674, 1.006, 15.592], [4.264, 10.466, 13.313], [10.019, 5.688, 18.181], [9.804, 2.888, 19.23], [4.306, 9.298, 14.376], [8.572, 1.733, 12.032], [8.374, 4.108, 17.074], [1.408, 1.865, 16.746], [2.753, 3.261, 19.05], [8.898, 5.499, 17.139], [7.786, 1.453, 17.592], [4.516, 5.942, 17.818], [6.386, 3.071, 16.565], [1.303, 7.57, 16.679], [0.272, 4.372, 13.096], [6.68, 8.032, 16.018], [0.399, 0.81, 16.509], [9.741, 5.741, 15.726], [7.283, 2.062, 14.812], [10.327, 3.741, 11.734], [6.04, 0.902, 20.008], [9.704, 5.59, 13.24]]}, "notes_on_the_results": {"known_limit": "Where our DFT code holds a lanthanide's 4f shell in the core, it uses pslibrary's PAW files with an added f projector. That projector was set by agreement with VASP, so a repeat in VASP isn't wholly independent. "}, "run_times": ["melt and quench of 2 cells with the learned potential PET-MAD, 64 runs (170 atoms): 3,767 to 6,128 s each on 4 vCPUs (AMD EPYC).", "r²SCAN relaxation in our DFT code, 128 runs (170 atoms): 126 to 942 s each on 16 vCPUs (AMD EPYC, Intel Xeon).", "HSE06 single point in our DFT code, 4 runs (170 atoms): 458 to 932 s each on 16 vCPUs (AMD EPYC, Intel Xeon)."]}